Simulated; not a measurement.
{"formula": "InGa3Se4", "space_group": "P6_3mc", "property": "electronic permittivity and Born charges", "method": {"name": "HSE06 perturbation theory, with the ions held, on the structure from r²SCAN+rVV10", "program": "dft", "known_error": "In our tests of HSE06 on 19 crystals without moments, the electronic permittivity was typically 2% from the measured one, and at worst 35% too low."}, "notes": ["Those differ slightly, which adds to the error of any difference between the runs, and can by itself fail a check.", "The structure's stability wasn't tested in HSE06.", "The remaining notes are on the crystal's structure and ground state.", "The gap in r²SCAN+rVV10 is typically 20 to 30% too narrow, by our tests."], "caution": "Some of these results are doubtful; see the notes after them.", "structure": {"cell": {"a": 3.814, "c": 32.636}, "sites": [["In", "2a", 0, 0, 0], ["Ga", "2a", 0, 0, 0.08], ["Ga", "2b", "1/3", "2/3", 0.249], ["Ga", "2b", "1/3", "2/3", 0.3236], ["Se", "2a", 0, 0, 0.2143], ["Se", "2a", 0, 0, 0.3581], ["Se", "2b", "1/3", "2/3", 0.4577], ["Se", "2b", "1/3", "2/3", 0.6148]], "relaxed_in": "r²SCAN+rVV10", "starting_structure": "a calculated one, made by putting other elements into a structure from the Materials Project or the Crystallography Open Database and relaxing it with the learned potential PET-OMat"}, "values": {"electronic_permittivity": null, "refractive_index": null, "principal_refractive_indices": null, "birefringence": null, "reflectance_below_the_gap": null, "electronic_polarisability_Å3_per_formula_unit": null, "electronic_permittivity_tensor": null, "born_charges_e": null}, "ground_state": {"method": "r²SCAN+rVV10", "program": "dft", "energy_above_hull_meV_per_atom": 19, "magnetic_order": "none"}, "notes_on_the_results": {"notes": ["The numbers that follow are only as calculated, and are too unsure to count as results. The response to a field didn't converge with the k-points of our usual mesh, and no finer one was run.", "Electronic permittivity ε∞, with the ions held: 7.11 in the plane of a and b and 5.81 along c, with a mean of 6.68. Well below the gap and above the vibrations, the mean gives a refractive index of 2.584, and the birefringence is 0.255, with the lower index for a field along c.", "Born charges in e, as means over directions, with their range over an element's sites: In +1.88, Ga +1.83 to +1.85, Se −1.88 to −1.84.", "Where the gap without exact exchange is narrow or closed, as it is here, HSE06's electronic permittivity can be far off."]}, "run_times": {"this_property": ["HSE06 single point (16 atoms, 36 k-points): 31 s on 16 vCPUs (AMD EPYC).", "HSE06 DFPT permittivity and Born charges with their ground state (16 atoms, 36 k-points): 8.7 min on 32 vCPUs (AMD EPYC).", "r²SCAN DFPT permittivity and Born charges with their ground state (16 atoms, 36 k-points): 2.8 min on 16 vCPUs (Intel Xeon).", "r²SCAN DFPT permittivity and Born charges with their ground state (16 atoms, 64 k-points, 128-point k-mesh for the density and further k-points of its own for the field's response): 9.0 min on 4 vCPUs (Intel Xeon Platinum 8175M).", "Together these used 6.1 vCPU-hours."]}}